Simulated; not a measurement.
{"formula": "PdSeO4", "space_group": "C2/c", "property": "relaxed structure and formation energy", "method": {"name": "r²SCAN", "program": "dft", "known_error": "On oxides and halides in our tests, it missed measured formation enthalpies by 0.07 eV per atom and volumes by 1% on average. Its competing phases and elements may have used any of our builds. Put on one zero, their energies agreed within 0.13 meV per atom in nine of ten, but about one magnetic run in fifty ended in another state."}, "notes": ["A learned potential took the relaxation's first steps, and DFT finished it. No distortion of lower symmetry was looked for, except any that an order of spins or orbitals brings, so the crystal may be unstable against one.", "The hull is built from a list of measured and predicted phases of these elements, in the same method. Most of those were relaxed by a learned potential and then loosely by DFT, which in a few left the potential's cell as it was.", "In our tests the cohesive energies of 22 transition metals missed by 0.4 eV per atom on average, and a compound carries its elements' errors in proportion.", "A label such as O1 counts that element's sites, in the structure's order.", "The formation energy is relative to fcc Pd (ferromagnetic in r²SCAN, unlike the real metal; the moments lower that metal by about 10 meV per Pd atom), trigonal Se and O₂ molecules.", "The relaxed crystal is itself among the listed phases, one from the Materials Project.", "In our tests on compounds of Rh, Ir, Pd, Pt or Au with oxygen or a halogen, the gap in r²SCAN was typically 30 to 50% narrower than HSE06's, which may itself be too wide."], "caution": "Some of these results are doubtful; see the notes after them.", "structure": {"cell": {"a": 7.961, "b": 5.883, "c": 7.925, "beta": 96.81}, "sites": [["Pd", "4c", 0.25, 0.25, 0], ["Se", "4e", 0, 0.0712, 0.25], ["O", "8f", 0.0186, 0.2311, 0.0799], ["O", "8f", 0.1766, 0.0809, 0.7827]], "relaxed_in": "r²SCAN", "before_relaxation": {"source": "a calculated one from the Materials Project", "space_group": "C2/c", "cell": {"a": 7.966, "b": 6.443, "c": 7.91, "beta": 98.6}, "sites": [["Pd", "4c", 0.25, 0.25, 0], ["Se", "4e", 0, 0.0687, 0.25], ["O", "8f", 0.0187, 0.2191, 0.077], ["O", "8f", 0.1832, 0.0692, 0.7896]]}}, "values": {"formation_energy_eV_per_atom": -0.551, "energy_above_hull_meV_per_atom": 77, "cohesive_energy_eV_per_atom": 3.55, "band_gap_eV": 1.68, "gap_is_direct": false, "least_direct_gap_eV": 1.79, "density_g_per_cm3": 4.49, "volume_Å3_per_atom": 15.36, "magnetic_order": "none", "dimensions_of_bonding": 3, "is_polar": false, "nearest_neighbours_Å": {"Se–O": 1.66, "Pd–O": 2.01}, "neighbours": {"Pd": "4 O (2 at 2.01 and 2 at 2.02 Å) [PdO₄ square, angles 87 to 93°]", "Se": "4 O at 1.66 Å [SeO₄ tetrahedron, angles 106 to 115°]", "O1": "1 Se at 1.66 Å and 1 Pd at 2.02 Å (Se–O–Pd 117°)", "O2": "1 Se at 1.66 Å and 1 Pd at 2.01 Å (Se–O–Pd 124°)"}, "lowest_mixture_of_other_formulas": [{"formula": "Pd(SeO3)2", "space_group": "P2_1/c", "share_of_atoms": 0.75, "formation_energy_eV_per_atom": -0.687, "structure_is_by_analogy": true}, {"formula": "PdO2", "space_group": "Pnnm", "share_of_atoms": 0.25, "formation_energy_eV_per_atom": -0.449, "structure_is_by_analogy": true}], "energy_above_that_mixture_meV_per_atom": 77}, "notes_on_the_results": {"notes": ["Through its 4 O, Pd shares corners with 4 Se. Through its 4 O, Se shares corners with 4 Pd.", "Learned potentials relaxed some other structures of this formula and put them higher, and DFT didn't calculate them, so one may still be lower. The nearest is in space group Cmcm, and is estimated to lie about 50 meV per atom higher.", "No moments survive from a start with parallel spins.", "The band gap is indirect, from Γ to a point near k = (0.88, 0, −0.39). The least direct gap lies at a point near k = (0.95, 0, −0.22). Here k is in the reciprocal axes of the conventional cell."]}, "run_times": {"relaxation_and_ground_state": ["r²SCAN single point, 2 runs (12 atoms): 7 s (48 k-points, spin-polarised) and 21 s (240 k-points) on 4 vCPUs (Intel Xeon 6975P-C).", "r²SCAN relaxation, 2 runs (12 atoms, 48 k-points): 9 s (2 steps) and 22 s (9 steps) on 4 vCPUs (Intel Xeon 6975P-C).", "r²SCAN single point with band energies, 2 runs (12 atoms, 48 k-points): 10 s (bands at 44 k-points) and 19 s (bands at 117 k-points) on 4 vCPUs (Intel Xeon 6975P-C).", "Together these used 5.9 vCPU-minutes."]}}